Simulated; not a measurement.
{"property": "capture of carriers at a defect's level", "host": "diamond", "formula": "C", "space_group": "Fd-3m", "defect": "N on a site of C next to an interstitial C", "symbol": "N_C–C_i", "level": "(+1/0)", "series": ["Capture at the levels of N_C–C_i in diamond", "Capture at the (+1/0) level of N_C in diamond, alone and with a neighbouring defect", "Capture at the (+1/0) level of C_i in diamond, alone and with a neighbouring defect"], "method": "Every value is calculated by DFT, and not measured, in our plane-wave PAW DFT code. Each is under its method's name: the screened hybrid HSE06; DD-r²SCAN, which is r²SCAN with a share of 1/ε∞ = 0.173 of unscreened exact exchange; the middle-range hybrid HISS; or plain r²SCAN, whose gap is too narrow. The cell has 216 sites, on r²SCAN's lattice, with a shifted 2×2×2 k-mesh and smooth cutoffs centred on 480 eV (HSE06 and HISS) and 510 eV (DD-r²SCAN and r²SCAN). Each charge's start came from a search of many sites, shapes and spins in r²SCAN and HSE06, on an earlier build. HSE06 relaxed those starts. To find two states that a downhill path joins, one charge's structure is then given the other charge and relaxed. Each method relaxed both states at those spins, and followed each along the line through the minima, with closed shells kept unpolarised. Lower electronic states were searched for at both minima's structures, and not at the other points. The points take a looser SCF tolerance than the default, which moved a test's energy by under 0.2 meV. Where the carrier leaves its orbital on the defect, the difference of the two curves is extended as a straight line. Levels have Kumagai and Oba's correction (Phys. Rev. B 89, 195205), and count from that method's own band edges. Cross-sections follow Alkauskas, Yan and Van de Walle (Phys. Rev. B 90, 075202), on each method's anharmonic curves. All take HSE06's electron–phonon coupling with the bands within 26 meV of the edge, uncorrected for the cell's charge, and a point charge's Sommerfeld factor at HSE06's harmonic mean mass. That analysis is by our own code. There is no spin–orbit coupling, dispersion term, vibrational entropy or narrowing of the gap by vibrations.", "lab_check": {"result": "This kind missed most of the marks that were set before it was compared with measurements. Only its levels passed. The figures are HSE06's, mostly for Si, Ge and GaN, and no gate oxide or silicon nitride was checked.", "levels": "Passed in HSE06 and DD-r²SCAN, and missed in the other two. 55 of 57 were found, and missed by 0.13 eV on average (10% of the gap), and by up to 0.67. DD-r²SCAN's missed by 0.13, HISS's by 0.18 and r²SCAN's by 0.28. Differences within a host missed by 0.14 eV, which is 90% of their mean size, though those over 0.2 eV had the right sign in 93% of pairs. The only three in oxides (Ga₂O₃ and ZnO) were all about 0.4 eV too shallow (34 to 71% of their depth). HSE06's gaps of GaN and AlN are 8% too narrow, and the other hybrids' 5 to 16% too wide. Oxides' gaps may be further off.", "relaxation_energies": "Missed. 20 were too large by 0.17 eV on average (53% of the measured mean), as an offset and not a factor, and the other hybrids' were larger still. In GaN about 0.07 eV of that comes from how the measured ones are defined. Changes within a host were good to 28%, and those over 0.1 eV had the right sign in 96% of pairs. Ten phonon energies were 37% too low, largely as they leave out the ions beyond the cell.", "light": "Missed. All 16 energies were too low, by 0.45 eV on average (17%; DD-r²SCAN's missed by 12% and HISS's by 11%) and by up to 1.3 in ZnO, though changes over 0.2 eV within a host all had the right sign. Ten widths in GaN were within 11% on average, but their order was unreliable.", "cross_sections": "Missed badly. 30 of 44 got a value. The 16 that release under three times their relaxation energy were off by a median factor of 10, and by up to 10⁵. The other 14 were off by a median factor of about 6,000, and by up to 10¹⁰ or more, nearly all too low, as were all 7 at attractive centres.", "barriers": "Missed. The cross-sections' own had a value for only 11, which missed by 0.02 eV on average, or as much as their size. Of the 16 classical barriers on the curves, 8 were under 0.1 eV, and the rest were 0.12 to 2.3 eV. So a high barrier or a small cross-section here doesn't show that the real capture is slow."}, "known_error": "A random sample, of 69 levels of 25 defects, was repeated in HSE06 in a cell about twice as large, at one k-point. In gaps over 2 eV the levels moved by 0.3% of the gap on average, the relaxation energies by 1.5% of their mean and the barriers by 5% of theirs. In narrower gaps those were 1.3%, 7% and 27%, the last mostly in a few cases. Cross-sections typically moved under twofold, but at worst by over 10⁵ (in Ge). By the later, fuller set of those repeats, about one in nine distances between the minima, and one in seven Huang–Rhys factors, moved by 10% or more. Searching 26 crossings in all coordinates changed their barriers by about 20% of their mean, and lowered 5 by over 0.1 eV. In a small cell, VASP's HSE06 repeated 172 sums of the two relaxation energies to 0.3% of their mean in the wider gaps, and to 0.5% in the narrower. In one more it ended in another electronic state, and was 55% higher. A barrier that rests on an extended curve is rough. Searching 61 defects again, with three times the random moves, found a lower state at 7 of their 183 stable charges (4%).", "definitions": "Q is the mass-weighted distance along the straight line from the higher charge's minimum (x = 0) to the lower's (x = 1). A charge's relaxation energy is its energy at the other's structure above its own minimum. Its phonon energy is from the cell's curvature along Q about that minimum, and its Huang–Rhys factor counts the phonons in its relaxation. A barrier on the curves is the least classical energy at which the two states meet, with the carrier at its band's edge. Tunnelling or a crossing off the line can make a real activation energy far lower, and a repulsive centre's field adds to it. Marcus's is (released − λ)²/4λ, for the mean relaxation energy λ, where the two are within twofold. A capture is inverted if it releases more than the final charge's relaxation energy. Light's energies are vertical ones, between the level and that band's edge. They're given where they lie in the gap and both charges keep the carrier on the defect, and don't show that it glows. A width is at half height, for a Gaussian. It takes one vibration along the line for all those in the cell, and so is narrower than they would give wherever soft and stiff ones both take part. A cross-section is for direct capture by many phonons alone, into one final structure, and is the coefficient over √(3kT/m), with the density-of-states mass. It leaves out capture through excited or hydrogen-like states, other vibrations, Auger capture and light, so a real one can be far larger. The carrier is taken to be in its band, though many oxides trap holes by themselves. A host's atom between the sites, with an empty site beside it, has sometimes just swung aside by about 1 Å, with its bonds whole. A small v is a vacancy.", "notes_with_values_in_HSE06_unless_they_name_another_method": ["Some of these results are doubtful; see the notes after them."], "band_gap_eV": {"HSE06": 5.3, "DD-r²SCAN": 5.59, "HISS": 6.02, "r²SCAN": 4.36}, "level_above_valence_band_eV": {"HSE06": 0.73, "DD-r²SCAN": 0.73, "HISS": 0.92, "r²SCAN": 0.24}, "distance_between_the_minima_u½Å": {"HSE06": 0.44, "DD-r²SCAN": 0.36, "HISS": 0.33, "r²SCAN": 0.42}, "longest_move_of_an_atom_Å": {"HSE06": 0.04, "DD-r²SCAN": 0.03, "HISS": 0.03, "r²SCAN": 0.04}, "states": [{"charge": 1, "net_spin_μB": 0, "structure_in_HSE06": "One N lies 0.66 Å from a 4-fold site of C, with 3 C at 1.25 to 1.40 Å. Of the host's other atoms, these have drawn apart: C–C from 1.54 to 2.16 Å and C–C from 1.54 to 2.16 Å.", "relaxation_energy_eV": {"HSE06": 0.11, "DD-r²SCAN": 0.11, "HISS": 0.11, "r²SCAN": 0.11}, "phonon_energy_meV": {"HSE06": 73, "DD-r²SCAN": 85, "HISS": 92, "r²SCAN": 75}, "Huang_Rhys_factor": {"HSE06": 1.5, "DD-r²SCAN": 1.3, "HISS": 1.2, "r²SCAN": 1.4}}, {"charge": 0, "net_spin_μB": 1, "structure_in_HSE06": "One N lies 0.65 Å from a 4-fold site of C, with 3 C at 1.27 to 1.38 Å. Of the host's other atoms, these have drawn apart: C–C from 1.54 to 2.17 Å and C–C from 1.54 to 2.17 Å.", "relaxation_energy_eV": {"HSE06": 0.17, "DD-r²SCAN": 0.13, "HISS": 0.12, "r²SCAN": 0.16}, "phonon_energy_meV": {"HSE06": 86, "DD-r²SCAN": 93, "HISS": 96, "r²SCAN": 88}, "Huang_Rhys_factor": {"HSE06": 2.0, "DD-r²SCAN": 1.4, "HISS": 1.2, "r²SCAN": 1.8}}], "electron_capture": {"reaction": "N_C–C_i(+1) + e⁻ → N_C–C_i(0)", "centre": "attractive", "energy_released_eV": {"HSE06": 4.56, "DD-r²SCAN": 4.86, "HISS": 5.1, "r²SCAN": 4.12}, "barrier_on_the_curves_eV": {"HSE06": "over 2.5", "DD-r²SCAN": "over 2.5", "HISS": "over 2.5", "r²SCAN": "over 2.5"}, "Marcus's_barrier_eV": {"HSE06": "over 2.5", "DD-r²SCAN": "over 2.5", "HISS": "over 2.5", "r²SCAN": "over 2.5"}, "emitted_light_eV": {"HSE06": 4.39, "DD-r²SCAN": 4.72, "HISS": 4.98, "r²SCAN": 3.96}, "its_width_at_0_K_eV": {"HSE06": 0.31, "DD-r²SCAN": 0.27, "HISS": 0.25, "r²SCAN": 0.29}, "absorbed_light_that_frees_the_carrier_eV": {"HSE06": 4.68, "DD-r²SCAN": 4.97, "HISS": 5.21, "r²SCAN": 4.23}, "doubts_on_the_cross_section": "In HSE06 the capture releases over three times its relaxation energy, where one vibration gives far too little, and other routes usually take over. An attractive centre often captures much faster through its hydrogen-like states.", "direct_multiphonon_cross_section_at_300_K_cm²": {"HSE06": "under 1e-24", "DD-r²SCAN": "under 1e-24", "HISS": "under 1e-24", "r²SCAN": "under 1e-24"}, "in_HSE06": {"coupling_eV_per_u½Å": 0.015, "coupling_taken_at": "N_C–C_i(0)", "Sommerfeld_factor_at_300_K": 17.0}}, "hole_capture": {"reaction": "N_C–C_i(0) + h⁺ → N_C–C_i(+1)", "centre": "neutral", "energy_released_eV": {"HSE06": 0.73, "DD-r²SCAN": 0.73, "HISS": 0.92, "r²SCAN": 0.24}, "barrier_on_the_curves_eV": {"HSE06": "not found, as the level stops moving", "DD-r²SCAN": "over 2.5", "HISS": "over 2.5"}, "Marcus's_barrier_eV": {"HSE06": 0.62, "DD-r²SCAN": 0.76, "HISS": 1.44, "r²SCAN": 0.02}, "emitted_light_eV": {"HSE06": 0.62, "DD-r²SCAN": 0.62, "HISS": 0.81, "r²SCAN": 0.13}, "its_width_at_0_K_eV": {"HSE06": 0.17, "DD-r²SCAN": 0.22, "HISS": 0.23}, "absorbed_light_that_frees_the_carrier_eV": {"HSE06": 0.9, "DD-r²SCAN": 0.86, "HISS": 1.04, "r²SCAN": 0.4}, "direct_multiphonon_cross_section_at_300_K_cm²": {"DD-r²SCAN": 5.4e-19, "HISS": 4.6e-20, "r²SCAN": 3.1e-15}, "its_range_among_the_hybrids_in_decades": 1.1, "in_HSE06": {"coupling_eV_per_u½Å": 0.084, "coupling_taken_at": "N_C–C_i(+1)", "Sommerfeld_factor_at_300_K": 1.0}}, "agreement_between_methods": {"the_level_lies": {"in the gap's lower half": "HSE06, DD-r²SCAN, HISS and r²SCAN"}, "the_lower_barrier_on_the_curves_is": {"neither, within 0.05 eV or both too high": "DD-r²SCAN and HISS", "the hole's": "r²SCAN"}, "the_electron's_capture_is": {"inverted": "HSE06, DD-r²SCAN, HISS and r²SCAN"}, "the_hole's_capture_is": {"inverted": "HSE06, DD-r²SCAN, HISS and r²SCAN"}, "range_of_λ_among_the_hybrids_as_percent_of_its_mean": 23}, "atoms_in_HSE06": {"orbital_that_takes_the_carrier": "By Löwdin's projections at x = 0.5 and one k-point, which can make like atoms differ, it has 63% on C1 (mostly p), and 3% on the half of the atoms that is furthest from the defect.", "bonds_and_near_distances_that_change_most_Å_from_+1_to_0": ["C9–C7 1.538 → 1.498", "C8–C6 1.538 → 1.498", "C4–C2 1.512 → 1.494", "C5–C3 1.512 → 1.494", "N1–C1 1.255 → 1.269", "C3–N1 1.396 → 1.382"], "columns": "atom | place at x = 0, in Å from the defect's middle | move to x = 1, in Å | moments at x = 0 and 1, in μB", "nearest_atoms": ["N1 | 0.00 0.00 0.00 | 0.00 0.00 0.00 | 0.00 0.06", "C1 | 0.00 -1.25 0.00 | 0.00 -0.02 0.00 | 0.00 0.49", "C2 | -0.95 0.45 -0.91 | 0.03 0.01 -0.01 | 0.00 0.04", "C3 | 0.95 0.45 0.91 | -0.03 0.01 0.01 | 0.00 0.04", "C4 | -0.01 1.21 -1.82 | 0.00 0.01 -0.01 | 0.00 0.00", "C5 | 0.01 1.21 1.82 | 0.00 0.01 0.01 | 0.00 0.00", "C6 | 0.96 -1.75 -0.91 | -0.02 -0.02 -0.03 | 0.00 0.04", "C7 | -0.96 -1.75 0.91 | 0.02 -0.02 0.03 | 0.00 0.04", "C8 | -0.01 -2.52 -1.81 | 0.02 -0.01 -0.02 | 0.00 0.03", "C9 | 0.01 -2.52 1.81 | -0.02 -0.01 0.02 | 0.00 0.03"]}, "curves_in_HSE06": {"columns": "x | Q in u½Å | the cell's energy in eV above its own minimum, of N_C–C_i(+1) | of N_C–C_i(0). Brackets mark a point that the curve leaves out, as one charge's electrons are changing their state there or before it, and a dash one that wasn't obtained.", "points": ["-4.28 | -1.90 | 2.598 | 4.429", "-3.16 | -1.40 | 1.401 | 2.799", "-2.10 | -0.93 | 0.609 | 1.586", "-1.08 | -0.48 | 0.155 | 0.725", "0.00 | 0.00 | 0.000 | 0.172", "0.25 | 0.11 | 0.008 | 0.097", "0.50 | 0.22 | 0.030 | 0.044", "0.75 | 0.33 | 0.065 | 0.011", "1.00 | 0.44 | 0.112 | 0.000", "1.89 | 0.84 | 0.369 | 0.144", "2.81 | 1.25 | 0.846 | 0.610", "3.73 | 1.66 | 1.606 | 1.411", "4.66 | 2.07 | 2.739 | 2.612"]}, "host_crystal": {"primitive_cell_Å": ["0.0000 1.7799 -1.7799", "-1.7799 -1.7799 0.0000", "0.0000 1.7799 1.7799"], "supercell_matrix": [[-3, 0, 3], [-3, 0, -3], [-3, -6, -3]], "nearest_image_Å": 10.7, "means_over_directions_in_r²SCAN": {"optical_permittivity": 5.78, "static_permittivity": 5.78}, "masses_of_one_band_and_valley_in_HSE06": {"electron": {"density_of_states": 0.48, "harmonic_mean": 0.37}, "hole": {"density_of_states": 0.61, "harmonic_mean": 0.33}}}, "notes_on_the_results": {"notes_with_values_in_HSE06_unless_they_name_another_method": ["In HSE06 the level stops moving along the line before it reaches the valence band. An excited state, which an extended curve may follow, or other motions could still take it there, so this doesn't show that holes are captured slowly.", "In DD-r²SCAN the bound on the hole's barrier holds only on this straight line. Two parabolas with the mean relaxation energy would cross at under half that height, so a bent path may be far lower."]}, "run_times": ["HSE06 relaxation and search for lower electronic states in our DFT code, 3 runs (217 atoms): 28 to 45 s each on one H100.", "HSE06 in our DFT code: both charges' relaxations, the points of both curves, and the searches for lower electronic states (217 atoms): 247 s on one H100.", "HSE06 relaxation of the perfect supercell, and band edges in the primitive cell, in our DFT code (216 atoms): 11 s on one H200.", "HSE06 electron–phonon couplings with the band edges in our DFT code (217 atoms): 137 s on one H100.", "DD-r²SCAN in our DFT code: both charges' relaxations, the points of both curves, and the searches for lower electronic states (217 atoms): 313 s on one H100.", "DD-r²SCAN relaxation of the perfect supercell, and band edges in the primitive cell, in our DFT code (216 atoms): 16 s on one H200.", "HISS in our DFT code: both charges' relaxations, the points of both curves, and the searches for lower electronic states (217 atoms): 260 s on one H100.", "HISS relaxation of the perfect supercell, and band edges in the primitive cell, in our DFT code (216 atoms): 32 s on one H200.", "r²SCAN in our DFT code: both charges' relaxations, the points of both curves, and the searches for lower electronic states (217 atoms): 1,416 s on 32 vCPUs (AMD EPYC 9755).", "r²SCAN relaxation of the perfect supercell, and band edges in the primitive cell, in our DFT code (216 atoms): 22 s on 32 vCPUs (AMD EPYC)."]}